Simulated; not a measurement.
{"formula": "CsPdUS3", "space_group": "Cmcm", "property": "band gap", "method": {"name": "HSE06, without phonons or spin–orbit coupling", "program": "dft", "known_error": "We have no test on such magnets, and in our tests on four magnetic dioxides of actinides HSE06 missed the measured gap by 0.3 eV on average."}, "notes": ["Whether the gap is direct is judged in the zone of the magnetic cell, which is twice as large as the crystal's primitive cell and folds its bands.", "HSE06 with spin–orbit coupling isn't set up here for magnets.", "Spin–orbit coupling, which is left out, splits a partly filled f shell, and may change this gap markedly.", "The remaining notes are on the crystal's structure and ground state.", "A partly filled 5f shell has several states in r²SCAN, and a calculation can end in one that is up to 0.1 eV per atom above the lowest, with another gap and another ranking of the magnetic orders.", "The ground state's moments on uranium are the spins alone, without the orbital moments that spin–orbit coupling brings. The real moments on uranium, and their order, may be quite different, or they may vanish.", "r²SCAN puts the filled 5f levels of uranium too high and the empty ones too low, so the real gap may be much wider than r²SCAN's.", "The ground state's two gaps alone don't show whether spin–orbit coupling has inverted the bands.", "r²SCAN+rVV10 can choose the wrong magnetic order, or give one to a crystal that really has none."], "structure": {"cell": {"a": 4.009, "b": 15.009, "c": 10.23}, "sites": [["Cs", "4c", 0, 0.2586, 0.25], ["Pd", "4c", 0, 0.5407, 0.25], ["U", "4a", 0, 0, 0], ["S", "4c", 0, 0.9489, 0.25], ["S", "8f", 0, 0.384, 0.5426]], "relaxed_in": "r²SCAN+rVV10", "starting_structure": "a calculated one from the Open Quantum Materials Database"}, "values": {"band_gap_eV": 1.06, "gap_type": "indirect", "least_direct_gap_eV": 1.24, "band_gap_with_spin_orbit_eV": null}, "ground_state": {"method": "r²SCAN+rVV10", "program": "dft", "energy_above_hull_meV_per_atom": 0, "band_gap_eV": 0.45, "band_gap_with_spin_orbit_eV": 0.3, "magnetic_order": "antiferromagnetic"}, "run_times": {"this_property": ["HSE06 single point with band energies, 2 runs (24 atoms, 12 k-points, bands at 9 k-points, spin-polarised): 12 to 36 min each on 32 vCPUs (Intel Xeon).", "PBEsol+U single point, 2 runs (24 atoms, 4 k-points, spin-polarised): 67 s to 3.8 min each on 4 vCPUs (Intel Xeon).", "PBEsol+U search for the lowest filling of the orbitals (24 atoms, 4 k-points, spin-polarised, light settings): 20 min on 4 vCPUs (Intel Xeon).", "Together these used 27 vCPU-hours."]}}